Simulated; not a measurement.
{"formula": "Mg2HF3", "space_group": "Amm2", "property": "orbital make-up of the electronic states", "method": {"name": "r²SCAN, with Löwdin's projections of the states", "program": "our DFT code", "known_error": "In our tests on 61 crystals, our DFT code and VASP agreed within 0.05 eV on a centre and 1 point on a share nine times in ten, but another choice of orbitals often changes a share by 10 to 60% of itself, and typically moves a centre by 0.1 eV, or by 0.3 for an early metal's d and 0.7 for a metal's p."}, "notes": ["Our DFT code projects the states on free atoms' orbitals, made orthogonal by Löwdin's method, and our own script averages over energy, so counts and shares are approximate.", "A shell's centre is the mean energy of the middle 80% of its filled states, over all its element's atoms, and its marks are the means around their 10% and 90% points. Its count includes its share of the bonds, so a formally empty shell has one too.", "What a shell has below the lowest energy that is counted, as in the 2s bands of N, O and F, is left out, so its count can be short.", "Energies are from the valence-band top, and states are counted down to −12 eV. A shell may have gaps between its marks, so its centre is a mean and needn't be a level. Weight in a distant band can pull a mark far out, and the centre too.", "The shares of the highest filled and the lowest empty state are means over any states that are degenerate with them. Those within 0.3 eV can differ, since a flatter band nearby can outweigh that state.", "The remaining notes are on the crystal's structure and ground state.", "The gap of a halide in r²SCAN is typically 25 to 35% too narrow, by our tests."], "caution": "Some of these results are doubtful; see the notes after them.", "structure": {"cell": {"a": 3.039, "b": 6.556, "c": 6.443}, "sites": [["Mg", "2a", 0, 0, 0], ["Mg", "2b", 0.5, 0, 0.4922], ["H", "2a", 0, 0, 0.3], ["F", "2a", 0, 0, 0.6924], ["F", "4e", 0.5, 0.1971, 0.9972]], "relaxed_in": "r²SCAN", "starting_structure": "a calculated one from the Open Quantum Materials Database"}, "values": {"filled_shells": {"H 1s": {"electrons_per_atom": 1.7, "centre_eV": -0.77, "lower_mark_eV": -3.5, "upper_mark_eV": -0.3}, "F 2p": {"electrons_per_atom": 5.9, "centre_eV": -3.92, "lower_mark_eV": -5.3, "upper_mark_eV": -2.8}}, "shares_within_0.3_eV_of_the_valence_band_top_percent": {"H 1s": 86, "F 2p": 9, "the rest": 5}, "shares_within_0.3_eV_of_the_conduction_band_bottom_percent": {"F 2p": 3, "H 1s": 1, "the rest": 96}, "shares_of_the_highest_filled_state_percent": {"H 1s": 84, "F 2p": 11, "the rest": 4}, "shares_of_the_lowest_empty_state_percent": {"F 2p": 3, "the rest": 97}}, "ground_state": {"method": "r²SCAN", "program": "our DFT code", "energy_above_hull_meV_per_atom": 14, "magnetic_order": "none"}, "notes_on_the_results": {"notes": ["The rest of the states lies in shells that aren't named, such as most elements' outer s, or in no orbital, as between the atoms. At the conduction-band bottom it is so large that the named shells are a poor description. Most metals' empty p shells aren't projected on, so their neighbours' counts and shares take in part of that weight."]}, "run_times": {"this_property": ["Our DFT code, r²SCAN single point with density of states (6 atoms, 288 k-points, 2,592-point k-mesh for the density of states): 34 s on 4 vCPUs (Intel Xeon)."]}}